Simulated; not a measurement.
{"formula": "BaCa4Zn", "space_group": "P4/mmm", "property": "magnetic ground state among collinear orders", "method": {"name": "r²SCAN", "program": "dft", "known_error": "On metals with no moment on V to Ni or in an f shell in our tests, it told rightly whether a magnet has a net moment or is an antiferromagnet in 4 of 7, gave moments to 7 of 18 that have no magnetic order, and made weak magnets' moments several times too large. Its competing phases and elements may have used any of our builds. Put on one zero, their energies agreed within 0.13 meV per atom in nine of ten, but about one magnetic run in fifty ended in another state."}, "notes": ["The moments are spins alone, and a site's is that within a sphere whose radius is about 0.4 of its atom's shortest bond.", "r²SCAN can give a metal moments that are too large, or that the real one lacks, and can choose the wrong order."], "caution": "Some of these results are doubtful; see the notes after them.", "values": {"magnetic_order": "ferromagnetic", "kind_of_order_is_decided_in_this_method": false, "net_moment_μB_per_formula_unit": 0.07, "magnetisation_T": 0.004, "site_moments_μB": {"Ba": -0.03, "Zn": 0.07}, "spin_polarisation_at_fermi_level_percent": -7, "list_of_orders": [{"order": "parallel spins", "energy_meV_per_magnetic_atom": 0}, {"order": "no moments", "energy_meV_per_magnetic_atom": 49}]}, "structure": {"cell": {"a": 3.839, "c": 16.089}, "sites": [["Ba", "1a", 0, 0, 0], ["Ca", "2g", 0, 0, 0.3922], ["Ca", "2h", 0.5, 0.5, 0.2085], ["Zn", "1d", 0.5, 0.5, 0.5]], "relaxed_in": "r²SCAN", "starting_structure": "a calculated one from the Alexandria database"}, "ground_state": {"method": "r²SCAN", "program": "dft", "energy_above_hull_meV_per_atom": 34}, "notes_on_the_results": {"notes": ["By their coarse meshes of k-points, the list's energies can be several meV off.", "The polarisation is averaged over about 0.1 eV, and is negative since it favours the minority spin.", "The magnetic order is undecided, since no order with opposed spins was tried. The values are for parallel spins.", "This is the lowest state found from two collinear starts. The list's distances and energies, per Zn, are from rougher runs with fewer k-points, on the structure relaxed from parallel spins. With the two compared states relaxed and with the full k-points, the best other state lies 45 meV per Zn higher."]}}